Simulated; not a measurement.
{"series": "Loss of Me from MMe3(NH2) as a radical, in the gas", "what_changes": "the central atom, M", "about": "These values are gathered from the members' own records, and the series may have further members that aren't given here. A pair of members is compared in the methods that have both. The methods disagree on it if two put it in opposite orders, each by more than any stated margin, and it's otherwise too close to tell if one is within that margin. Signs are counted likewise. A percentage is null where the mean size is within the margin. Agreement between methods doesn't show that they're right.", "quantities": [{"quantity": "the reaction's enthalpy at 298 K, in kJ/mol", "methods_and_checks": ["Single points, in Gaussian bases, on PBE0-D3(BJ) structures, with shared vibrational and spin–orbit terms. CCSD(T) is in a triple-zeta basis, with MP2's correction to quadruple zeta. A member may never have been made. The check that follows covers only the members that are marked as within it. On 36 measured main-group bond enthalpies (nearly all to H, halogens or alkyls, and none of them to Ga or In), ωB97M-V is off by a mean of 10 kJ/mol (3.1%), and passes the marks that were set beforehand."], "members": [{"member": "SiMe3(NH2)", "note": "It's within the check.", "ωB97M-V": 390.4, "PBE0-D3(BJ)": 367.3, "r²SCAN-D4": 350.6, "ωB97M(2)": 388.5, "CCSD(T)": 380.1}, {"member": "GeMe3(NH2)", "note": "It's within the check.", "ωB97M-V": 325.7, "PBE0-D3(BJ)": 316.2, "r²SCAN-D4": 297.1, "ωB97M(2)": 333.2, "CCSD(T)": 329.8}, {"member": "SnMe3(NH2)", "note": "It's within the check.", "ωB97M-V": 282.7, "PBE0-D3(BJ)": 271.5, "r²SCAN-D4": 250.2, "ωB97M(2)": 287.6, "CCSD(T)": 283.6}], "agreement": {"margin": 4.0, "all methods": {"on_each_member's_sign": {"agree": 3, "disagree": 0}, "on_each_pair's_order": {"agree": 3, "disagree": 0}}, "PBE0-D3(BJ) against ωB97M-V": {"on_each_member's_sign": {"agree": 3, "disagree": 0}, "on_each_pair's_order": {"agree": 3, "disagree": 0}, "mean_difference": -14.6, "mean_absolute_difference_as_percent_of_the_mean_size": 4.4, "mean_absolute_difference_in_changes_between_members_as_percent_of_their_mean_size": 12.6}, "r²SCAN-D4 against ωB97M-V": {"on_each_member's_sign": {"agree": 3, "disagree": 0}, "on_each_pair's_order": {"agree": 3, "disagree": 0}, "mean_difference": -33.6, "mean_absolute_difference_as_percent_of_the_mean_size": 10.1, "mean_absolute_difference_in_changes_between_members_as_percent_of_their_mean_size": 10.4}, "ωB97M(2) against ωB97M-V": {"on_each_member's_sign": {"agree": 3, "disagree": 0}, "on_each_pair's_order": {"agree": 3, "disagree": 0}, "mean_difference": 3.5, "mean_absolute_difference_as_percent_of_the_mean_size": 1.4, "mean_absolute_difference_in_changes_between_members_as_percent_of_their_mean_size": 8.7}, "CCSD(T) against ωB97M-V": {"on_each_member's_sign": {"agree": 3, "disagree": 0}, "on_each_pair's_order": {"agree": 3, "disagree": 0}, "mean_difference": -1.77, "mean_absolute_difference_as_percent_of_the_mean_size": 1.5, "mean_absolute_difference_in_changes_between_members_as_percent_of_their_mean_size": 13.4}}}, {"quantity": "the length of the bond that breaks, in Å", "methods_and_checks": ["Relaxed in PBE0-D3(BJ), in the DFT code. On 33 measured gas-phase bond lengths, PBE0-D3(BJ) is off by a mean of 0.009 Å (0.5%), and passes the marks that were set beforehand."], "members": [{"member": "SiMe3(NH2)", "PBE0-D3(BJ)": 1.877}, {"member": "GeMe3(NH2)", "PBE0-D3(BJ)": 1.955}, {"member": "SnMe3(NH2)", "PBE0-D3(BJ)": 2.152}]}]}